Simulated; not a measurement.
{"material": "amorphous SiO₂/largely crystalline HfO₂ with an oxide layer of 75% Ca and 25% Na", "family": "dipole layers between amorphous silica and largely crystalline hafnia", "design": {"dopant": "Ca", "codopant": "Na", "share": 25}, "added_cations_1e14_per_cm2": {"Ca": 5.44, "Na": 1.81}, "method": "Learned potentials made this structure. NEP89 quenched the two films, and PET-MAD relaxed them, and then, with every mass set to 25 u, melted the middle of the stack at 5000 K, held it at 3200 K for 4.5 ps, cooled it to 1400 K in 9 ps and then to 100 K, and relaxed it. r²SCAN at 500 eV (PAW, Γ point, dipole correction) then relaxed it for up to 12 steps, towards 0.12 eV/Å. Atoms tagged 0 stayed where the potentials put them, and those tagged 2 moved as one body. The undoped stacks' and crystalline oxides' values were calculated beforehand in the DFT code, with the same PAW files. A threshold shift is the vacuum step of a blank, which is the same stack with a layer of HfO₂, less this stack's.", "check_against_measurements": "This method missed its check: for six elements, differences between mean shifts were 0.32 V off, where 0.25 was allowed and predicting no change gives 0.44. That supports a large change's direction, and not its size. The other quantities are unchecked. No measured shift was compared for Ca. No measured shift was compared for Na.", "limits": "There is no silicon channel, gate metal or fixed charge, and the layer was put at the interface by hand. The potentials have no explicit long-range electrostatics. PET-MAD's energies favour large dipoles more than r²SCAN's do, so it probably exaggerates differences between layers. The slab's free faces can set its gap. The melt's height is fixed by an assumed volume for each oxide, which the added thickness mostly repeats.", "note": "This is one small glass. Its step scatters from glass to glass by 0.6 to 1.2 V, depending on the layer, so only the mean of many is a prediction. A state's shares are as the DFT code divides it among the atoms, and another division would give other shares.", "zero_of_the_shifts": "The blank only adds HfO₂ to HfO₂, which should shift nothing, yet its vacuum step lies 0.26 ± 0.05 V from that of the stack with no layer, for an unknown cause. So the zero of these shifts is unsure by about that much, and those from the blank were mostly more negative than the measured ones.", "threshold_shift_of_all_cells_V": {"mean": -1.138, "standard_error": 0.086, "cells": 128, "mean_from_the_stack_with_no_layer": -0.874}, "r2SCAN": {"vacuum_step_hafnia_less_silica_eV": -0.733, "slab_gap_eV": 4.008, "highest_filled_state_shares": {"O": 0.94, "Si": 0.04, "Hf": 0.0, "Ca": 0.02, "Na": 0.0}, "lowest_empty_state_shares": {"O": 0.6, "Si": 0.28, "Hf": 0.03, "Ca": 0.05, "Na": 0.03}, "threshold_shift_V": -1.652, "largest_force_left_eV_per_angstrom": 0.087, "dopants": {"Ca": {"effective_coordination_number": 4.76, "oxygen_bond_angstrom": 2.324, "share_of_its_oxygens_on_Si": 0.57, "share_of_its_oxygens_on_Hf": 0.48}, "Na": {"effective_coordination_number": 3.77, "oxygen_bond_angstrom": 2.313, "share_of_its_oxygens_on_Si": 0.86, "share_of_its_oxygens_on_Hf": 0.14}}, "Si_O_Si_bridges": 41, "oxygens_on_one_Si": 13, "O_O_bonds": 0}, "structure_from_the_learned_potentials": {"cell_angstrom": [10.5, 10.5, 29.0], "elements": "O Si Si Si O O O Si O O O Si Si O Si O Si Si Si O Si O O Si O O O Si Si O O O O O Si O O Si O O Si O O O O Si O O Si O O O O Si O Si O O O Si Si O O Si O O O O O O O O Hf O O Hf O O O O Hf O O Hf Hf O Hf O O O Hf O Hf O O O O O Hf O Hf O O O Hf O O Hf O O Hf Hf O O Hf O O O O Hf Hf O O O O Hf O Hf O O Hf O O O Hf O O O Hf O Hf O O Hf O O O Ca O O O Ca Na Ca Ca Ca Ca Na O", "tags": "111000111110010001101110010110011100010110000011001010110000011100100001212122111212211222111112212121112212111121222211221111222212112222221121111111111111111", "positions_angstrom": [[2.489, 4.329, 12.297], [3.214, 5.16, 11.125], [6.335, 7.463, 9.413], [1.159, 3.825, 6.234], [6.919, 7.622, 6.25], [6.469, 1.469, 6.471], [10.318, 4.059, 10.183], [9.548, 3.313, 11.456], [7.59, 10.461, 11.342], [10.448, 2.534, 12.565], [4.098, 7.945, 14.856], [8.874, 3.632, 6.56], [10.361, 4.846, 8.735], [10.488, 8.348, 12.093], [3.841, 4.795, 6.038], [1.033, 4.197, 7.821], [7.846, 0.888, 7.149], [8.272, 0.938, 10.301], [4.58, 9.936, 10.179], [4.77, 3.497, 5.639], [8.197, 5.262, 13.489], [9.889, 0.829, 10.255], [5.323, 10.197, 14.124], [8.081, 8.376, 7.134], [1.217, 0.791, 8.471], [9.108, 4.635, 12.303], [1.856, 8.238, 7.652], [5.517, 8.638, 14.361], [0.571, 10.429, 9.688], [8.982, 2.022, 6.853], [10.392, 9.069, 9.104], [4.444, 5.932, 11.978], [5.42, 8.603, 10.152], [6.658, 5.329, 12.97], [2.26, 1.358, 7.368], [3.602, 4.779, 7.637], [3.718, 9.927, 8.862], [0.579, 1.626, 13.852], [2.317, 4.683, 5.446], [8.231, 2.506, 10.897], [0.996, 9.532, 12.445], [7.567, 8.204, 8.693], [1.594, 2.268, 6.22], [10.159, 4.002, 5.608], [4.715, 6.122, 5.716], [6.066, 3.047, 6.522], [2.275, 6.272, 10.553], [4.528, 0.604, 11.152], [0.318, 7.854, 8.127], [0.245, 6.421, 8.901], [1.556, 10.194, 10.991], [8.157, 9.908, 6.593], [0.038, 1.897, 15.378], [4.162, 3.597, 8.58], [8.032, 4.458, 14.896], [5.934, 6.477, 12.117], [7.372, 3.883, 5.998], [3.384, 2.216, 8.181], [7.768, 0.681, 8.734], [3.17, 9.232, 7.485], [5.41, 7.195, 6.726], [3.964, 4.029, 10.118], [6.754, 6.584, 10.697], [2.448, 8.024, 14.637], [5.585, 6.609, 8.241], [2.811, 0.039, 6.592], [0.104, 0.106, 13.324], [9.612, 7.793, 7.006], [8.996, 4.578, 7.882], [4.389, 8.449, 6.794], [5.712, 3.369, 8.094], [1.676, 8.679, 15.922], [4.296, 0.056, 23.126], [1.949, 6.744, 17.859], [5.768, 0.058, 21.741], [3.066, 0.323, 19.206], [3.003, 8.814, 23.498], [8.288, 7.056, 21.546], [4.23, 5.026, 19.356], [7.32, 8.763, 19.885], [6.299, 3.526, 15.643], [8.291, 3.557, 21.547], [9.897, 8.642, 19.481], [4.296, 3.557, 23.128], [6.88, 5.31, 22.032], [2.208, 8.878, 19.419], [0.491, 5.247, 18.188], [5.763, 7.058, 21.738], [0.197, 1.806, 23.549], [0.196, 8.808, 23.551], [6.016, 1.448, 18.327], [7.083, 5.299, 19.922], [8.447, 3.54, 19.312], [7.198, 1.865, 19.945], [1.97, 6.543, 14.237], [3.042, 0.058, 21.54], [5.444, 8.806, 23.554], [2.212, 0.845, 17.497], [9.548, 3.557, 23.129], [4.798, 7.27, 18.413], [1.629, 5.311, 22.027], [1.81, 1.813, 19.965], [2.167, 1.739, 13.841], [9.617, 5.312, 19.64], [1.633, 1.809, 22.025], [0.512, 7.06, 21.736], [6.721, 8.276, 15.38], [6.883, 1.807, 22.034], [5.063, 3.089, 14.22], [7.513, 0.126, 17.918], [3.173, 6.884, 19.385], [8.541, 7.115, 19.467], [5.768, 3.558, 21.741], [1.757, 5.272, 19.917], [1.632, 8.81, 22.024], [0.517, 0.059, 21.735], [0.194, 5.308, 23.551], [5.441, 5.308, 23.554], [1.741, 3.599, 17.789], [2.9, 3.487, 19.45], [9.546, 7.058, 23.128], [8.294, 0.051, 21.548], [9.708, 3.774, 17.589], [9.986, 6.996, 17.488], [4.314, 2.12, 19.257], [8.814, 10.434, 19.363], [3.04, 3.56, 21.544], [9.55, 0.055, 23.127], [8.254, 5.31, 23.502], [8.257, 1.81, 23.503], [0.797, 8.594, 17.747], [3.0, 5.313, 23.497], [6.892, 3.566, 17.91], [4.813, 10.294, 18.458], [6.881, 8.808, 22.031], [3.036, 7.067, 21.542], [0.515, 3.56, 21.736], [3.004, 1.81, 23.497], [4.293, 7.059, 23.126], [5.444, 1.807, 23.554], [0.383, 1.865, 17.382], [10.264, 10.362, 17.683], [8.254, 8.807, 23.504], [5.848, 5.492, 18.249], [5.663, 1.789, 16.421], [7.361, 6.808, 17.847], [9.641, 1.835, 19.159], [8.374, 6.775, 15.9], [8.822, 6.722, 13.709], [2.269, 9.054, 13.335], [5.278, 5.042, 16.323], [8.405, 8.855, 12.734], [6.056, 1.265, 12.632], [6.212, 8.79, 17.626], [3.616, 4.909, 14.157], [0.749, 6.196, 12.272], [3.883, 1.11, 15.12], [2.847, 2.13, 11.716], [6.011, 7.908, 12.893]]}, "structure_after_r2SCAN": {"cell_angstrom": [10.5, 10.5, 29.0], "elements": "O Si Si Si O O O Si O O O Si Si O Si O Si Si Si O Si O O Si O O O Si Si O O O O O Si O O Si O O Si O O O O Si O O Si O O O O Si O Si O O O Si Si O O Si O O O O O O O O Hf O O Hf O O O O Hf O O Hf Hf O Hf O O O Hf O Hf O O O O O Hf O Hf O O O Hf O O Hf O O Hf Hf O O Hf O O O O Hf Hf O O O O Hf O Hf O O Hf O O O Hf O O O Hf O Hf O O Hf O O O Ca O O O Ca Na Ca Ca Ca Ca Na O", "tags": "111000111110010001101110010110011100010110000011001010110000011100100001212122111212211222111112212121112212111121222211221111222212112222221121111111111111111", "positions_angstrom": [[2.487, 4.36, 12.266], [3.248, 5.161, 11.101], [6.34, 7.456, 9.395], [1.159, 3.825, 6.234], [6.919, 7.622, 6.25], [6.469, 1.469, 6.471], [10.386, 3.989, 10.12], [9.629, 3.231, 11.377], [7.619, 10.453, 11.333], [10.534, 2.426, 12.444], [4.247, 7.745, 14.615], [8.874, 3.632, 6.56], [10.361, 4.846, 8.735], [10.564, 8.32, 11.95], [3.841, 4.795, 6.038], [1.033, 4.197, 7.821], [7.846, 0.888, 7.149], [8.285, 0.928, 10.285], [4.61, 9.937, 10.157], [4.77, 3.497, 5.639], [8.311, 5.251, 13.324], [9.9, 0.813, 10.244], [5.328, 10.101, 14.01], [8.081, 8.376, 7.134], [1.217, 0.791, 8.471], [9.23, 4.564, 12.205], [1.856, 8.238, 7.652], [5.627, 8.557, 14.173], [0.584, 10.424, 9.669], [8.982, 2.022, 6.853], [10.392, 9.069, 9.104], [4.5, 5.891, 11.944], [5.427, 8.588, 10.136], [6.761, 5.27, 12.853], [2.26, 1.358, 7.368], [3.602, 4.779, 7.637], [3.718, 9.927, 8.862], [0.714, 1.541, 13.706], [2.317, 4.683, 5.446], [8.256, 2.496, 10.855], [1.102, 9.464, 12.325], [7.567, 8.204, 8.693], [1.594, 2.268, 6.22], [10.159, 4.002, 5.608], [4.715, 6.122, 5.716], [6.066, 3.047, 6.522], [2.348, 6.28, 10.486], [4.636, 0.662, 11.055], [0.318, 7.854, 8.127], [0.245, 6.421, 8.901], [1.622, 10.193, 10.911], [8.157, 9.908, 6.593], [0.179, 1.885, 15.202], [4.162, 3.597, 8.58], [8.201, 4.504, 14.752], [6.0, 6.409, 12.02], [7.372, 3.883, 5.998], [3.384, 2.216, 8.181], [7.768, 0.681, 8.734], [3.17, 9.232, 7.485], [5.41, 7.195, 6.726], [3.977, 4.004, 10.118], [6.785, 6.491, 10.591], [2.603, 7.974, 14.443], [5.585, 6.609, 8.241], [2.811, 0.039, 6.592], [0.222, 0.005, 13.256], [9.612, 7.793, 7.006], [8.996, 4.578, 7.882], [4.389, 8.449, 6.794], [5.712, 3.369, 8.094], [1.939, 8.78, 15.688], [4.63, 0.063, 22.755], [2.242, 6.767, 17.516], [6.103, 0.064, 21.37], [3.387, 0.341, 18.849], [3.338, 8.82, 23.128], [8.623, 7.062, 21.176], [4.543, 5.053, 19.053], [7.621, 8.773, 19.512], [6.419, 3.526, 15.32], [8.626, 3.563, 21.177], [10.192, 8.657, 19.187], [4.631, 3.563, 22.758], [7.215, 5.316, 21.662], [2.514, 8.892, 19.108], [0.794, 5.265, 17.857], [6.098, 7.064, 21.368], [0.532, 1.813, 23.178], [0.531, 8.814, 23.181], [6.332, 1.457, 17.959], [7.397, 5.296, 19.557], [8.735, 3.567, 18.96], [7.518, 1.861, 19.576], [1.968, 6.525, 14.167], [3.377, 0.064, 21.17], [5.778, 8.812, 23.184], [2.556, 0.882, 17.131], [9.883, 3.563, 22.759], [5.09, 7.277, 18.06], [1.964, 5.318, 21.656], [2.111, 1.839, 19.569], [2.296, 1.626, 13.659], [9.931, 5.326, 19.311], [1.968, 1.815, 21.655], [0.847, 7.067, 21.366], [6.914, 8.246, 15.107], [7.218, 1.813, 21.664], [5.13, 3.099, 13.957], [7.833, 0.142, 17.552], [3.48, 6.895, 19.032], [8.849, 7.119, 19.112], [6.103, 3.564, 21.371], [2.068, 5.272, 19.546], [1.967, 8.816, 21.654], [0.852, 0.065, 21.365], [0.529, 5.315, 23.181], [5.776, 5.315, 23.184], [2.073, 3.632, 17.414], [3.232, 3.504, 19.086], [9.88, 7.064, 22.758], [8.629, 0.057, 21.178], [10.011, 3.789, 17.281], [10.262, 7.02, 17.213], [4.629, 2.129, 18.89], [9.111, 10.464, 19.027], [3.375, 3.566, 21.174], [9.885, 0.061, 22.757], [8.589, 5.316, 23.132], [8.592, 1.816, 23.133], [1.084, 8.614, 17.51], [3.335, 5.32, 23.127], [7.153, 3.566, 17.556], [5.105, 10.311, 18.069], [7.216, 8.814, 21.661], [3.371, 7.073, 21.172], [0.85, 3.566, 21.366], [3.339, 1.817, 23.127], [4.628, 7.066, 22.756], [5.779, 1.813, 23.184], [0.691, 1.903, 17.156], [10.607, 10.403, 17.446], [8.589, 8.813, 23.134], [6.127, 5.489, 17.913], [5.903, 1.763, 16.067], [7.636, 6.8, 17.51], [9.95, 1.87, 18.876], [8.677, 6.81, 15.631], [8.951, 6.711, 13.446], [2.423, 8.932, 13.098], [5.361, 4.978, 16.075], [8.505, 8.864, 12.652], [6.104, 1.231, 12.608], [6.512, 8.802, 17.331], [3.65, 4.913, 14.138], [0.784, 6.172, 12.179], [3.946, 1.038, 15.04], [3.019, 2.193, 11.645], [6.127, 7.865, 12.714]]}, "run_times": ["melt and quench of 2 cells with the learned potential PET-MAD, 64 runs (159 atoms): 2,047 to 5,089 s each on 4 vCPUs (AMD EPYC, Intel Xeon).", "r²SCAN relaxation, 128 runs (159 atoms): 94 to 1,174 s each on 16 vCPUs (AMD EPYC, Intel Xeon).", "HSE06 single point, 4 runs (159 atoms): 416 to 817 s each on 16 vCPUs (AMD EPYC, Intel Xeon)."]}